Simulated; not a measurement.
{"formula": "KZn4AsP2", "space_group": "R-3m", "property": "phonon spectrum", "method": {"name": "harmonic phonons by finite displacements in r²SCAN", "program": "The DFT code for the forces and phonopy 4.13 for the interpolation, with our own scripts for the force constants and sums", "known_error": "In our tests of r²SCAN on insulators without moments, the highest optical frequency at Γ, without any longitudinal shift, was typically 1.3% from the measured one (91 crystals) and the entropy at 298 K 1.2% (62), with nine in ten within about 6 and 4%, but one soft polar mode was 30% too low."}, "notes": ["The force constants are from frozen waves at 4 distinct wavevectors, on a superlattice that is at least 8 Å across.", "The LO–TO splitting is from Born charges and ε∞ found by perturbation theory with r²SCAN.", "The optical frequencies at Γ are without the shift of the longitudinal modes.", "On a superlattice under 10 Å across the displacements may be off by 5% or more, since it has few of the long waves on which they rest.", "The sums over the modes are given whether or not the crystal survives to each temperature, and leave out anharmonicity and thermal expansion.", "An instability between the calculated wavevectors could be missed, as could a weak one to a uniform strain.", "The Debye temperature is that of a Debye spectrum with the same mean frequency, and can lie far from the usual one, which rests on the sound waves.", "The dispersion's lines are in the reciprocal axes of the conventional cell, and run from Γ up to the wave that doubles the primitive cell. A point with * is interpolated, which is least sure for the lowest branches, and can make a real mode imaginary. At ζ = 0 the longitudinal modes have their shift for that direction. On a superlattice under 10 Å across, a low mode with * can be off by half or more, as one was in our test of HfVGe.", "Wavevectors q are in the reciprocal axes of the conventional cell."], "structure": {"cell": {"a": 4.054, "c": 34.715}, "sites": [["K", "3a", 0, 0, 0], ["Zn", "6c", 0, 0, 0.1982], ["Zn", "6c", 0, 0, 0.4114], ["As", "3b", 0, 0, 0.5], ["P", "6c", 0, 0, 0.266]], "relaxed_in": "r²SCAN", "starting_structure": "a calculated one from the Open Quantum Materials Database"}, "values": {"has_imaginary_modes": false, "highest_frequency_cm-1": 336, "optical_frequencies_at_gamma_cm-1": [46, 46, 60, 60, 66, 80, 107, 107, 117, 117, 129, 129, 142, 144, 181, 294, 308, 308, 309, 309, 324], "highest_longitudinal_frequency_at_gamma_cm-1": 335, "frequencies_at_zone_boundary_cm-1": {"q = (0, 0, 3/2)": [26, 26, 39, 39, 49, 59, 59, 64, 84, 107, 107, 117, 117, 129, 129, 131, 171, 180, 308, 308, 310, 310, 321, 328], "q = (0, 1/2, 1)": [31, 39, 40, 78, 86, 87, 88, 108, 112, 122, 126, 135, 142, 149, 166, 180, 188, 208, 288, 294, 319, 319, 328, 330], "q = (1/2, 0, 1/2)": [34, 40, 50, 70, 84, 90, 91, 106, 113, 113, 130, 138, 140, 149, 166, 177, 194, 206, 288, 295, 319, 320, 327, 331]}, "dispersion_cm-1": {"(ζ, 0, 0)": {"ζ = 0": [0, 0, 0, 46, 49, 60, 60, 66, 80, 107, 109, 117, 117, 129, 142, 144, 170, 181, 294, 308, 309, 309, 324, 335], "ζ = 3/8*": [42, 45, 51, 74, 80, 86, 89, 104, 109, 115, 126, 135, 142, 148, 156, 168, 181, 207, 289, 294, 317, 318, 329, 332], "ζ = 3/4*": [42, 46, 55, 65, 75, 78, 84, 97, 107, 113, 123, 125, 134, 140, 145, 150, 153, 204, 292, 299, 313, 314, 329, 334], "ζ = 9/8*": [29, 38, 45, 51, 65, 68, 71, 87, 91, 105, 108, 114, 118, 126, 138, 145, 165, 189, 299, 310, 311, 311, 321, 333], "ζ = 3/2": [31, 39, 40, 78, 86, 87, 88, 108, 112, 122, 126, 135, 142, 149, 166, 180, 188, 208, 288, 294, 319, 319, 328, 330]}, "(ζ, ζ, 0)": {"ζ = 0": [0, 0, 0, 46, 49, 60, 60, 66, 80, 107, 109, 117, 117, 129, 142, 144, 170, 181, 294, 308, 309, 309, 324, 335], "ζ = 1/6*": [46, 46, 59, 71, 82, 90, 94, 104, 105, 111, 122, 123, 139, 144, 145, 155, 162, 203, 291, 295, 316, 316, 328, 334], "ζ = 1/4*": [38, 46, 70, 83, 87, 97, 101, 117, 121, 122, 128, 130, 140, 152, 168, 170, 176, 198, 290, 291, 316, 317, 332, 332], "ζ = 1/3*": [34, 66, 68, 74, 89, 104, 104, 126, 126, 129, 136, 136, 139, 149, 172, 172, 187, 187, 290, 290, 312, 313, 334, 335], "ζ = 1/2": [31, 39, 40, 78, 86, 87, 88, 108, 112, 122, 126, 135, 142, 149, 166, 180, 188, 208, 288, 294, 319, 319, 328, 330]}, "(0, 0, ζ)": {"ζ = 0": [0, 0, 0, 46, 46, 60, 60, 80, 84, 107, 107, 117, 117, 129, 129, 144, 158, 182, 308, 308, 309, 309, 324, 325], "ζ = 3/8*": [8, 8, 15, 45, 45, 60, 60, 79, 84, 107, 107, 117, 117, 129, 129, 141, 161, 182, 308, 308, 309, 309, 323, 326], "ζ = 3/4*": [16, 16, 30, 44, 44, 59, 59, 75, 84, 107, 107, 117, 117, 129, 129, 136, 166, 182, 308, 308, 310, 310, 322, 327], "ζ = 9/8*": [23, 23, 41, 41, 42, 59, 59, 69, 84, 107, 107, 117, 117, 129, 129, 133, 170, 181, 308, 308, 310, 310, 322, 327], "ζ = 3/2": [26, 26, 39, 39, 49, 59, 59, 64, 84, 107, 107, 117, 117, 129, 129, 131, 171, 180, 308, 308, 310, 310, 321, 328]}}, "density_of_states": {"bin_width_cm-1": 20, "percent_of_modes": [0, 3, 9, 7, 10, 14, 11, 10, 6, 3, 3, 0, 0, 0, 7, 9, 8]}, "mean_frequency_cm-1": 163, "mean_frequency_by_element_cm-1": {"K": 121, "Zn": 126, "As": 133, "P": 272}, "debye_temperature_of_the_mean_frequency_K": 312, "widest_gap_cm-1": 80, "branch_groups": [{"branches": 18, "range_cm-1": [0, 208], "kinetic_energy_percent": {"Zn": 60, "As": 17, "K": 17}}, {"branches": 6, "range_cm-1": [288, 336], "kinetic_energy_percent": {"P": 80, "Zn": 20}}], "zero_point_energy_meV_per_atom": 30.3, "vibrational_free_energy_meV_per_atom": {"50 K": 29, "100 K": 24, "200 K": 2, "298 K": -30, "600 K": -173, "1000 K": -422}, "vibrational_entropy_J_per_K_mol_atoms": {"50 K": 5.2, "100 K": 14.0, "200 K": 27.4, "298 K": 36.4, "600 K": 53.2, "1000 K": 65.8}, "isochoric_heat_capacity_J_per_K_mol_atoms": {"50 K": 9.0, "100 K": 16.3, "200 K": 21.7, "298 K": 23.4, "600 K": 24.5, "1000 K": 24.8}, "isochoric_specific_heat_at_298_K_J_per_g_K": 0.427, "mean_on_site_force_constant_N_per_m": {"K": 35, "Zn": 82, "As": 92, "P": 149}, "rms_displacement_along_one_axis_at_298_K_Å": {"K": 0.132, "Zn": 0.134, "As": 0.121, "P": 0.105}, "rms_displacement_along_one_axis_at_0_K_Å": {"K": 0.062, "Zn": 0.053, "As": 0.048, "P": 0.052}, "rms_displacement_by_axis_at_298_K_Å": {"K": {"c": 0.128, "perpendicular to c": 0.134}, "Zn": {"c": 0.15, "perpendicular to c": 0.125}, "As": {"c": 0.125, "perpendicular to c": 0.118}, "P": {"c": 0.126, "perpendicular to c": 0.093}}}, "ground_state": {"method": "r²SCAN", "program": "dft", "energy_above_hull_meV_per_atom": 10, "magnetic_order": "none"}, "notes_on_the_results": {"notes": ["The zone's boundary is listed only where a wave doubles the cell. The softest mode there has 69% of its kinetic energy on Zn and 26% on As, and moves the atoms mostly perpendicular to c. Zn moves furthest.", "The remaining notes are on the crystal's structure and ground state.", "The crystal lies 10 meV per atom above another structure of this formula, one from our own calculations in space group Cmcm.", "At its size, the gap in r²SCAN is typically 20 to 40% too narrow, by our tests, and can be under half the real one."]}, "run_times": {"this_property": ["r²SCAN single point (8 atoms, 392 k-points): 24 s on 4 vCPUs (Intel Xeon).", "r²SCAN single point, 33 runs: from 9 s (8 atoms, 392 k-points) to 64 s (16 atoms, 196 k-points) on 16 vCPUs, summing to 14 min.", "r²SCAN DFPT permittivity and Born charges with their ground state (8 atoms, 169 k-points, 675-point k-mesh for the density and further k-points of its own for the field's response): 63 s on 16 vCPUs (AMD EPYC).", "phonopy, phonon spectrum and thermal properties from given force constants (8 atoms): 2 s on 4 vCPUs (AMD EPYC).", "phonopy, phonon density of states from given force constants (8 atoms): 2 s on 4 vCPUs (AMD EPYC).", "phonopy, phonon dispersion from given force constants (8 atoms): 1 s on 4 vCPUs (AMD EPYC).", "Together these used 4.1 vCPU-hours."]}}